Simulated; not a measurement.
{"step": "WO2Cl2* → WOCl2* + O*", "covered_by": "Si*, 18 in the cell, or 14.5 a nm²", "face": "tetragonal WSi₂(112)", "about": "Part of a network of reactions for the thermal atomic layer deposition of WSi2 on itself. The slab was cut from the crystal at rev-vdW-DF2's lattice (a = 3.226, c = 7.858 Å), and is 8.4 Å thick, with its lowest 57% of atoms held and Si outermost. In rev-vdW-DF2 it had the lowest surface energy of 19 endings of 9 low-index faces that aren't polar, each in its smallest cell, at chemical potentials midway between those of the film's equilibria with its two neighbouring solids. In rev-vdW-DF2's tests of this slab with Cl, CO and an adatom, a finer k-mesh than the energies' moved an energy of adsorption by up to 0.005 eV (0.3%), a wider cell (where the site was the same) by 0.04 eV (2.4%), and more held layers by 0.09 eV (5.5%), where the percentages are of those energies' mean size. Its outer atoms shift off their symmetric places, in patterns that lie within 0.02 eV a cell of one another. The film is taken to be this form of the crystal, though it may grow in another, or be amorphous.", "method": "Plane-wave PAW DFT in our DFT code. rev-vdW-DF2 made the structures and vibrations, from starts that learned potentials proposed, and r²SCAN+rVV10, optB88-vdW and RPBE are single points on those structures. optB88-vdW is close kin to rev-vdW-DF2, so their agreement shows little. RPBE has no dispersion, so it binds large fragments too weakly, to the slab and to each other. A star marks what is adsorbed. Energies are electronic, with no zero-point energy unless they say so. PET-MAD ran with D3 dispersion. The slab is W24Si60, with its lowest 48 atoms held, in a cell of 1.24 nm² by 27.5 Å, with a dipole correction. Its k-mesh is 2×2 shifted for structures and 3×3 for energies, which are extrapolated from a Gaussian smearing of 0.2 eV. Each energy had a search for lower electronic states. rev-vdW-DF2's also tested for a magnet, and the other methods have spin only where it found one. In a bond or a structure the slab's atoms are marked (s) and the layer's (l), and z is from the slab's highest atom under the layer alone. Atoms count as bonded within 1.22 times the sum of their covalent radii plus 0.1 Å, and hollows of different stacking aren't told apart. Wavenumbers are with the slab held still, so by the reduced mass the stretch of a bond to one of its atoms is too low, by up to about half where that atom is much the lighter. The layer is held still too, so the stretch of a heavy atom's bond to one of its light atoms can be several times too low. The layer serves as the surface. Its atoms stay near their places in the lowest arrangement found in which all touch the slab, and none of the slab's moves by over about 1.8 Å. Each energy is taken against that layer alone. Whatever the equation names is added to the whole layer. Whether such a layer would form, or last at a process's temperature, isn't tested here. Each reactant and product is at its lowest found, in a cell of its own with the whole layer.", "the_layer_alone_in_rev-vdW-DF2": {"copies_by_their_bonds": {"Si to 1 Si": 7, "Si to 2 Si and 1 W": 6, "Si to 2 Si": 2, "Si to 1 Si and 1 W": 1, "Si to 3 Si and 1 W": 1, "Si to 3 Si": 1}, "contacts_of_bonding_length_between_copies": {"Si–Si": 27}, "it_rebuilds_the_face": "It moves atoms of the slab by up to about 1.4 Å."}, "search": "The learned potential PET-MAD began 18 scans and 40 guesses with the bonds half made, and refined the lowest. DFT tried 2 of its lowest paths, and a lower one may exist. Moves between sites are taken to be faster than the step.", "known_errors": ["Against 15 barriers of small molecules on Ru, Rh, Ir and NiAl, derived from measurements (three are those of functionals that match molecular beams, one of them RPBE), the mean absolute error was 0.41 eV (46% of the mean size) in rev-vdW-DF2, 0.50 (55%) in r²SCAN+rVV10, 0.35 (39%) in optB88-vdW and 0.16 (18%) in RPBE. On average rev-vdW-DF2 put the 7 from the gas 0.56 eV (77%) too low, the 5 splittings on the surface 0.29 eV (31%) too low and the 3 recombinations 0.28 eV (22%) too high. In rev-vdW-DF2, 29 differences between them of over 0.2 eV (0.87 on average) were 58% off, and 86% had the right sign. So rev-vdW-DF2 missed our pass mark (0.2 eV and 25%, with differences under 50% off and 85% right in sign). RPBE met it. Trends between faces are barely tested. No measured case had a halogen, a precursor or a large ligand, or was on Mo or a silicide.", "In all 26 whole reactions that were checked against tabulated enthalpies (of metal halides, carbonyls and RuO₄), all four methods put the way from the gaseous precursor to the film too far uphill, by a mean 1.6 to 1.9 eV a molecule (47% to 57% of the mean size). Their spread doesn't show this error, and how it's shared among the steps is unknown.", "That check is of clean faces. Among spectators only two values were checked, water's binding among O on Ru and CO's barrier to burning among O on Rh (with 0.44 of a layer, against the measured 0.5), and the mean absolute error was 0.18 eV (20% of the mean size) in rev-vdW-DF2, 0.33 (37%) in r²SCAN+rVV10, 0.18 (21%) in optB88-vdW and 0.27 (30%) in RPBE. These are too few for a pass.", "A lower arrangement may exist. A fragment that is no step's reactant has seldom had such a start.", "Of 161 random states and tops on covered faces, a search twice as long from another seed found one lower by over 0.1 eV for 29 (18%), by 1.12 eV at most, and only a higher one for 25. It found one for 1 of the 2 that had none.", "In 14 random cases with no spin in the narrower cells, VASP's r²SCAN+rVV10 gave the saddles' heights over their two ends within 0.008 eV of this program's on average (1.0% of their mean size), and 0.04 eV at worst."], "outcome": "The top is a saddle that was converged on DFT's forces, with a negative curvature along its mode. DFT relaxations from its two sides gave the structures before and after it. Those could stop at 0.05 eV/Å, so either may be a shelf and no true minimum. The saddle's mode hardly changes the reacting W–O distance, so it's mainly another motion, such as a turn, a slide or an approach to the slab.", "top_above_the_reactants_eV": {"covered": {"r²SCAN+rVV10": 0.72, "optB88-vdW": 1.0, "RPBE": 0.98}, "clean": {"rev-vdW-DF2": 1.09, "r²SCAN+rVV10": 1.17, "optB88-vdW": 1.03, "RPBE": 1.17}}, "top_above_the_free_molecule_eV": {"covered": {"r²SCAN+rVV10": -1.76, "optB88-vdW": -1.58, "RPBE": -0.12, "signs": "agree"}, "clean": {"rev-vdW-DF2": -1.85, "r²SCAN+rVV10": -2.16, "optB88-vdW": -1.95, "RPBE": -0.28}}, "rise_of_the_top_from_the_clean_face_eV": {"r²SCAN+rVV10": 0.4, "optB88-vdW": 0.37, "RPBE": 0.16, "signs": "agree"}, "rates": {"about": "By transition-state theory, at kT/h over the highest in free energy of the top and the two sides, with no tunnelling, diffusion or count of equivalent paths. Where two fragments meet, a constant is per site, and is to be multiplied by both coverages. The adsorbate's atoms vibrate harmonically on a rigid slab, with imaginary modes and those under 50 cm⁻¹ raised to that, which understates the entropy of what is loosely bound. They leave out the layer's own vibrations and the entropy of its arrangements. The products apart have no energy here, so no rise to them is counted.", "°C": [200, 300, 400], "forward": {"rev-vdW-DF2_zero_point_change_to_the_top_eV": -0.02, "rev-vdW-DF2_prefactor_over_the_top_at_300_°C_per_s": "9.6e+11", "log10_rate_constant_per_s": {"rev-vdW-DF2": [4.0, 5.4, 6.4], "r²SCAN+rVV10": [4.5, 5.8, 6.7], "optB88-vdW": [1.4, 3.3, 4.6], "RPBE": [1.7, 3.5, 4.7], "range": [3.1, 2.5, 2.1], "range_without_RPBE": [3.1, 2.5, 2.1]}}, "from_the_gas": {"about": "Of an ideal gas that is trapped at every collision, and then either leaves or takes this step, on 15 sites a nm².", "collisions_per_site_and_s_at_10_Pa": [4800.0, 4300.0, 4000.0], "log10_chance_per_collision": {"rev-vdW-DF2": [0.0, 0.0, 0.0], "r²SCAN+rVV10": [0.0, 0.0, 0.0], "optB88-vdW": [0.0, 0.0, 0.0], "RPBE": [-4.7, -4.7, -4.7], "range": [4.7, 4.7, 4.7], "range_without_RPBE": [0.0, 0.0, 0.0]}}}, "in_rev-vdW-DF2": {"apart": {"WO2Cl2*": "W to 1 Si; O to 1 Si", "O*": "O to 2 Si"}, "along_the_path": {"before": {"eV_against_the_top_on_the_structures_mesh": -0.05, "parting_W1–O4_Å": 2.14, "bonded": "W to 2 Si; Cl to 1 Si; O to 2 Si"}, "top": {"eV_against_the_top_on_the_structures_mesh": 0.0, "parting_W1–O4_Å": 2.18, "bonded": "W to 2 Si; O to 2 Si"}, "after": {"eV_against_the_top_on_the_structures_mesh": -0.29, "parting_W1–O4_Å": 3.24, "bonded": "W to 2 Si; O to 2 Si"}}, "at_the_top": {"bonds_to_the_slab_Å": {"W1–Si(l)": [2.5, 2.65], "O4–Si(l)": [1.72, 1.88]}, "own_bonds_Å": {"W1–Cl2": 2.35, "W1–Cl3": 2.4, "W1–O4": 2.18, "W1–O5": 1.69}, "bader_charge_e": -1.59, "bader_charges_e": {"W1": 1.8, "Cl2": -0.55, "Cl3": -0.56, "O4": -1.52}, "work_function_eV": {"the_layer_alone": 4.77, "with_it": 5.23}, "wavenumbers_cm-1": "36 42 76 98 108 120 171 211 217 276 289 329 337 597 991", "structure_Å": "W1 0.00 0.00 3.65; Cl2 2.16 -0.23 4.53; Cl3 0.24 2.29 4.31; O4 0.56 -1.87 2.68; O5 -1.24 -0.68 4.58; Si(l) -1.76 1.07 1.97; Si(l) -0.21 -0.84 1.31; Si(l) 1.72 -2.90 1.94"}}, "doubts": ["Some of these results are doubtful; see the notes after them."], "notes_on_the_results": {"doubts": ["WO2Cl2* moves distant atoms of the slab or the layer by up to 0.54 Å, so its energy may include a change of the face itself.", "On PET-MAD 13 of 112 starts of WO2Cl2* on the clean face broke up, so it may split as it lands. Its state is only the lowest that stayed whole.", "O* moves an atom of the slab or the layer by 1.11 Å, so it doesn't simply lie on the face as that was cut.", "In rev-vdW-DF2 1 of 4 starts of O* didn't stay as they were. The lowest of those moved an atom of the surface by 1.7 Å, 0.62 eV above the given state.", "O* on the clean face moves distant atoms of the slab by up to 0.49 Å, so its energy may include a change of the face itself.", "On a rigid slab the saddle has no imaginary mode, so its lowest one is left out of the rates."]}, "run_times": ["a search for a fragment's layers with the learned potential PET-MAD (113 atoms): 3,032 s on 16 vCPUs (AMD EPYC).", "anneals by molecular dynamics, and relaxations with a learned potential, and not DFT (102 atoms): 103 s on one shared H100.", "relaxations with a learned potential, and not DFT (102 atoms): 2 s on one shared H100.", "rev-vdW-DF2 relaxation of a slab in our DFT code, 5 runs (102 atoms): 54 to 123 s each on 16 vCPUs (AMD EPYC).", "rev-vdW-DF2 single point on a slab in our DFT code, with a search for lower electronic states, 4 runs (102 to 107 atoms): 28 to 526 s each on 16 vCPUs (AMD EPYC, Intel Xeon).", "a search for a fragment's poses with the learned potential PET-MAD (107 atoms): 1,955 s on 16 vCPUs (AMD EPYC).", "a search for a step's saddles with the learned potential PET-MAD (107 atoms): 1,841 s on 16 vCPUs (AMD EPYC).", "rev-vdW-DF2 search for a saddle and its ends in our DFT code, with the learned potential PET-MAD choosing the steps, 2 runs (107 atoms): 894 to 5,536 s each on 16 vCPUs (AMD EPYC, Intel Xeon).", "r²SCAN+rVV10 single point on a slab in our DFT code, with a search for lower electronic states, 2 runs (102 to 107 atoms): 154 to 365 s each on 16 vCPUs (AMD EPYC, Intel Xeon).", "optB88-vdW single point on a slab in our DFT code, with a search for lower electronic states, 2 runs (102 to 107 atoms): 45 to 148 s each on 16 vCPUs (AMD EPYC, Intel Xeon).", "RPBE single point on a slab in our DFT code, with a search for lower electronic states, 2 runs (102 to 107 atoms): 34 to 51 s each on 16 vCPUs (AMD EPYC).", "rev-vdW-DF2 relaxation of a held top in our DFT code, with the learned potential PET-MAD choosing the steps (107 atoms): 246 s on 16 vCPUs (Intel Xeon).", "rev-vdW-DF2 force constants of an adsorbate by finite differences in our DFT code (107 atoms): 641 s on 16 vCPUs (Intel Xeon)."]}